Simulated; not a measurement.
{"formula": "Ba2Ag4SnBi3", "space_group": "P-4m2", "property": "orbital make-up of the electronic states", "method": {"name": "r²SCAN+rVV10, with Löwdin's projections of the states", "program": "our DFT code", "known_error": "In our tests on 61 crystals, our DFT code and VASP agreed within 0.05 eV on a centre and 1 point on a share nine times in ten, but another choice of orbitals often changes a share by 10 to 60% of itself, and typically moves a centre by 0.1 eV, or by 0.3 for an early metal's d and 0.7 for a metal's p."}, "notes": ["Our DFT code projects the states on free atoms' orbitals, made orthogonal by Löwdin's method, and our own script averages over energy, so counts and shares are approximate.", "A shell's centre is the mean energy of the middle 80% of its filled states, over all its element's atoms, and its marks are the means around their 10% and 90% points. Its count includes its share of the bonds, so a formally empty shell has one too.", "Energies are from the Fermi level, and states are counted down to −12 eV, or −17 for Ba 5p, Sn 5s, Sn 5p, Bi 6s and Bi 6p. A shell may have gaps between its marks, so its centre is a mean and needn't be a level. Weight in a distant band can pull a mark far out, and the centre too.", "Densities of states are of both spins, and are converged to about 5%, except beside narrow peaks and in dips. Those at the Fermi level are averaged over about 0.1 eV, so beside a steep edge they take in its tail.", "The rest of the states lies in shells that aren't named, such as most elements' outer s, or in no orbital, as between the atoms. Most metals' empty p shells aren't projected on, so their neighbours' counts and shares take in part of that weight.", "The empty d shell of Ba is projected on for the shares, and not for the counts.", "The d shell of Ba is wide enough to take in part of the neighbours' states, so its weight at the Fermi level can be too high.", "These states are calculated without spin–orbit coupling, which would split Ba 5p, Bi 6p and Sn 5p."], "values": {"filled_shells": {"Ba 5p": {"electrons_per_atom": 6.0, "centre_eV": -13.88, "lower_mark_eV": -14.0, "upper_mark_eV": -13.6}, "Ag 4d": {"electrons_per_atom": 9.8, "centre_eV": -4.87, "lower_mark_eV": -5.4, "upper_mark_eV": -3.9}, "Sn 5s": {"electrons_per_atom": 1.7, "centre_eV": -6.97, "lower_mark_eV": -8.5, "upper_mark_eV": -2.0}, "Sn 5p": {"electrons_per_atom": 3.0, "centre_eV": -2.43, "lower_mark_eV": -6.6, "upper_mark_eV": -0.4}, "Bi 6s": {"electrons_per_atom": 1.8, "centre_eV": -11.01, "lower_mark_eV": -11.7, "upper_mark_eV": -6.6}, "Bi 6p": {"electrons_per_atom": 4.1, "centre_eV": -2.45, "lower_mark_eV": -5.4, "upper_mark_eV": -0.5}}, "states_at_the_fermi_level_per_eV_per_atom": 0.32, "mean_states_per_eV_per_atom_in_ranges_from_the_fermi_level": {"−1.5 to 0 eV": 0.52, "−0.3 to 0 eV": 0.38, "0 to 0.3 eV": 0.28, "0 to 1.5 eV": 0.19}, "shares_at_the_fermi_level_percent": {"Bi 6p": 49, "Ba 5d": 16, "Sn 5p": 16, "Ag 4d": 10, "Bi 6s": 1, "Sn 5s": 1, "the rest": 6}, "states_at_the_fermi_level_per_eV_per_atom_of_its_element": {"Ba 5d": 0.26, "Ag 4d": 0.081, "Sn 5s": 0.032, "Sn 5p": 0.52, "Bi 6s": 0.014, "Bi 6p": 0.53}}, "structure": {"cell": {"a": 4.856, "c": 11.952}, "sites": [["Ba", "2g", 0, 0.5, 0.2414], ["Ag", "1a", 0, 0, 0], ["Ag", "1b", 0.5, 0.5, 0], ["Ag", "2g", 0, 0.5, 0.6317], ["Sn", "1c", 0.5, 0.5, 0.5], ["Bi", "1d", 0, 0, 0.5], ["Bi", "2g", 0, 0.5, 0.8667]], "relaxed_in": "r²SCAN+rVV10", "starting_structure": "a calculated one from the Alexandria database"}, "ground_state": {"method": "r²SCAN+rVV10", "program": "our DFT code", "energy_above_hull_meV_per_atom": 24, "magnetic_order": "none"}, "notes_on_the_results": {"notes": ["Within 1.5 eV of the Fermi level the density of states, per eV and atom and averaged over about 0.1 eV, is highest (0.71) at −1.40 eV. It stays above half of that from −2.53 to −0.03 eV, which reaches beyond those 1.5 eV. Within 1.5 eV of the Fermi level it is lowest (0.11) at +0.85 eV."]}, "run_times": {"this_property": ["Our DFT code, r²SCAN+rVV10 single point with density of states, 2 runs (10 atoms, 192 k-points, 1,176-point k-mesh for the density of states): 41 to 45 s each on 16 vCPUs (AMD EPYC).", "Of these, the runs added for the analysis of the shells (methods run: r²SCAN+rVV10) used 11 vCPU-minutes.", "Of these, the runs added for the analysis of the Fermi level (methods run: r²SCAN+rVV10) used 12 vCPU-minutes.", "A calculation may also rest on runs that weren't added for it."]}}